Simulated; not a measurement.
{"formula": "C8H4O8Pb2", "space_group": "P-1", "property": "orbital make-up of the electronic states", "method": {"name": "r²SCAN+rVV10, with Löwdin's projections of the states", "program": "our DFT code", "known_error": "In our tests on 61 crystals, our DFT code and VASP agreed within 0.05 eV on a centre and 1 point on a share nine times in ten, but another choice of orbitals often changes a share by 10 to 60% of itself, and typically moves a centre by 0.1 eV, or by 0.3 for an early metal's d and 0.7 for a metal's p."}, "notes": ["Our DFT code projects the states on free atoms' orbitals, made orthogonal by Löwdin's method, and our own script averages over energy, so counts and shares are approximate.", "A shell's centre is the mean energy of the middle 80% of its filled states, over all its element's atoms, and its marks are the means around their 10% and 90% points. Its count includes its share of the bonds, so a formally empty shell has one too.", "What a shell has below the lowest energy that is counted, as in the 2s bands of N, O and F, is left out, so its count can be short.", "Energies are from the valence-band top, and states are counted down to −12 eV, or −17 for Pb 6s. A shell may have gaps between its marks, so its centre is a mean and needn't be a level. Weight in a distant band can pull a mark far out, and the centre too.", "The shares of the highest filled and the lowest empty state are means over any states that are degenerate with them. Those within 0.3 eV can differ, since a flatter band nearby can outweigh that state.", "The rest of the states lies in shells that aren't named, such as most elements' outer s, or in no orbital, as between the atoms.", "These states are calculated without spin–orbit coupling, which would split Pb 6p.", "The remaining notes are on the crystal's structure and ground state.", "The gap in r²SCAN+rVV10 is typically 20 to 30% too narrow, by our tests.", "With spin–orbit coupling a gap in r²SCAN+rVV10 is usually too narrow, so it needn't be nearer the real one than the gap without."], "structure": {"cell": {"a": 7.847, "b": 8.142, "c": 8.697, "alpha": 72.39, "beta": 65.39, "gamma": 73.71}, "sites": [["Pb", "2i", 0.1039, 0.1926, 0.2864], ["Pb", "2i", 0.2957, 0.7093, 0.0774], ["H", "2i", 0.0477, 0.4045, 0.7293], ["H", "2i", 0.2058, 0.1512, 0.9099], ["H", "2i", 0.3881, 0.1648, 0.5205], ["H", "2i", 0.4752, 0.3883, 0.6229], ["C", "2i", 0.131, 0.0617, 0.6749], ["C", "2i", 0.1918, 0.3797, 0.6339], ["C", "2i", 0.2, 0.5039, 0.4632], ["C", "2i", 0.2649, 0.1813, 0.6389], ["C", "2i", 0.2811, 0.4824, 0.8494], ["C", "2i", 0.3268, 0.1746, 0.7876], ["C", "2i", 0.3333, 0.372, 0.7197], ["C", "2i", 0.5026, 0.9603, 0.1994], ["O", "2i", 0.0097, 0.026, 0.8231], ["O", "2i", 0.1242, 0.6628, 0.4623], ["O", "2i", 0.1486, -0.0038, 0.5512], ["O", "2i", 0.1564, 0.6169, 0.8545], ["O", "2i", 0.2833, 0.4437, 0.3272], ["O", "2i", 0.3644, 0.9191, 0.1894], ["O", "2i", 0.3695, 0.4272, 0.9557], ["O", "2i", 0.5031, 0.1139, 0.2025]], "relaxed_in": "r²SCAN+rVV10", "starting_structure": "a measured one from the Crystallography Open Database"}, "values": {"filled_shells": {"Pb 6s": {"electrons_per_atom": 1.9, "centre_eV": -5.19, "lower_mark_eV": -8.4, "upper_mark_eV": -0.5}, "Pb 6p": {"electrons_per_atom": 0.9, "centre_eV": -3.7, "lower_mark_eV": -7.7, "upper_mark_eV": -1.0}, "H 1s": {"electrons_per_atom": 0.7, "centre_eV": -5.29, "lower_mark_eV": -9.1, "upper_mark_eV": -2.6}, "C 2p": {"electrons_per_atom": 2.2, "centre_eV": -5.29, "lower_mark_eV": -9.3, "upper_mark_eV": -2.0}, "O 2p": {"electrons_per_atom": 4.7, "centre_eV": -3.29, "lower_mark_eV": -7.2, "upper_mark_eV": -0.7}}, "shares_within_0.3_eV_of_the_valence_band_top_percent": {"O 2p": 68, "Pb 6s": 16, "C 2p": 10, "Pb 6p": 2, "the rest": 3}, "shares_within_0.3_eV_of_the_conduction_band_bottom_percent": {"C 2p": 34, "Pb 6p": 32, "O 2p": 20, "H 1s": 4, "Pb 6s": 1, "the rest": 10}, "shares_of_the_highest_filled_state_percent": {"O 2p": 64, "Pb 6s": 17, "C 2p": 13, "Pb 6p": 2, "the rest": 3}, "shares_of_the_lowest_empty_state_percent": {"Pb 6p": 37, "C 2p": 31, "O 2p": 17, "H 1s": 4, "Pb 6s": 1, "the rest": 9}}, "ground_state": {"method": "r²SCAN+rVV10", "program": "our DFT code", "energy_above_hull_meV_per_atom": 159, "magnetic_order": "none"}, "run_times": {"this_property": ["Our DFT code, r²SCAN+rVV10 single point with density of states (44 atoms, 4×4×4 k-mesh, 448-point k-mesh for the density of states): 2.7 min on 16 vCPUs (AMD EPYC)."]}}